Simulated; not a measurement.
{"formula": "In12GaSn3", "space_group": "P4/mmm", "property": "plasma frequency and Fermi velocity", "method": {"name": "r²SCAN", "program": "The DFT code and BoltzTraP2 26.3.1", "known_error": "In our tests on 28 metals, its plasma frequencies missed the measured ones by 13% in the median and were mostly too high, most of all in the magnets Fe and FeSn, at 1.7 and 2.6 times the measured."}, "notes": ["BoltzTraP2 interpolated the bands from 6262 irreducible k-points. The sums over the Fermi surface are at 300 K, without spin–orbit coupling. The plasma frequency is Drude's, unscreened. All electrons are taken to have one mean free path λ, which isn't calculated. Correlations that make electrons heavier are left out.", "The remaining notes are on the crystal's structure and ground state.", "r²SCAN puts grey tin, the reference for Sn, about 0.1 eV per atom too far below white tin, the metal (against the real difference in Mehl et al., arXiv:2010.07168). So a metal's formation energy can be about 0.1 eV too high for each Sn atom, as our fit to measured intermetallics also finds, with a wide scatter. That changes its energy above the hull only where elemental Sn is a competing phase."], "values": {"plasma_frequency_eV": 8.61, "rms_fermi_velocity_1e5_m_per_s": 13.1, "resistivity_times_mean_free_path_1e-16_ohm_m2": 9.14, "lowest_plasma_frequency_eV": 7.84, "highest_plasma_frequency_eV": 8.97, "resistivity_times_mean_free_path_along_best_axis_1e-16_ohm_m2": 8.47, "resistivity_times_mean_free_path_along_worst_axis_1e-16_ohm_m2": 10.9}, "structure": {"cell": {"a": 4.459, "c": 20.993}, "sites": [["In", "1a", 0, 0, 0], ["In", "1b", 0, 0, 0.5], ["In", "2g", 0, 0, 0.2445], ["In", "4i", 0, 0.5, 0.118], ["In", "4i", 0, 0.5, 0.3724], ["Ga", "1c", 0.5, 0.5, 0], ["Sn", "1d", 0.5, 0.5, 0.5], ["Sn", "2h", 0.5, 0.5, 0.245]], "relaxed_in": "r²SCAN", "starting_structure": "a calculated one from the Alexandria database"}, "ground_state": {"method": "r²SCAN", "program": "dft", "energy_above_hull_meV_per_atom": 74, "magnetic_order": "none"}, "notes_on_the_results": {"notes": ["The plasma frequency is 8.97 eV in the ab plane and 7.84 along c, with a root mean square of 8.61. On their own k-mesh, these sums have 0.43 states per eV and atom at the Fermi level.", "The resistivity times λ is 8.47 × 10⁻¹⁶ Ω m² in the ab plane and 10.9 along c, with a harmonic mean of 9.14."]}, "run_times": {"this_property": ["r²SCAN single point with band energies, 18 runs (16 atoms, 128 k-points): from 13 s (bands at 63 k-points) to 2.5 min (bands at 1,155 k-points) on 16 vCPUs, summing to 19 min.", "BoltzTraP2, band interpolation and Boltzmann transport, 6 runs (16 atoms): from 20 s (15 bands, 40 irreducible k-points) to 89 s (15 bands, 2,310 irreducible k-points) on 4 vCPUs (AMD EPYC), summing to 4.0 min.", "BoltzTraP2, band interpolation and Boltzmann transport (16 atoms, 15 bands, 6,262 irreducible k-points): 3.2 min on 32 vCPUs (AMD EPYC).", "Together these used 7.1 vCPU-hours."]}}